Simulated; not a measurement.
{"material": "amorphous Ti₀.₆Zn₀.₄O₁.₆ on GaN", "family": "amorphous insulators on GaN and silicon carbide", "design": {"channel": "GaN", "host": "Ti", "guest": "Zn", "share": 0.4, "nitrogen": 0}, "what": "one cell of amorphous Ti₀.₆Zn₀.₄O₁.₆", "formula": "Ti27Zn18O72", "method": "Quenched from the melt with the learned potential PET-MAD, which also gave the vibrations, and relaxed with its cell in r²SCAN (our DFT code). The gap with vibrations is from one snapshot, so its difference from the gap at rest is noisy. A gap is at Γ. It passes over one filled level for every 20 anions, and up to as many empty ones that are spread over fewer than ten atoms. The optical permittivity is from r²SCAN in VASP.", "check_against_measurements": {"summary": "Barriers for holes were compared with 18 photoemission values from three groups, mostly of simple oxides on GaN. A change of insulator within one group's values was 0.63 eV off, against 1.03 eV for predicting no change, but among the metal oxides alone it was hardly better than predicting no change. Barriers for electrons failed the same check (1.6 eV off, no better than no change), and oxynitrides, the interface's own dipole and the other properties are unchecked.", "properties": {"barrier for holes": {"bar": "missed, with an error in a change of 0.63 eV, where 0.5 was allowed and predicting no change gives 1.03", "least_change_taken_as_resolved": "0.65 eV"}}, "failed": {"barrier for electrons": "an error in a change of 1.63 eV, against a bar of 0.50 and 1.60 for predicting no change"}}, "caveats": ["The hybrid's gaps of these glasses can miss those of real films by about 2 eV either way. Silica's is 9.9 eV against a measured 8.9 (Afanas'ev and Stesmans, 2000), and MgO's barriers on GaN are 2.3 eV for holes and 0.1 for electrons, against a measured 1.2 and 2.8 (Supardan and colleagues, 2019)."], "caution": "Some of these results are doubtful; see the notes after them.", "quench_ps": 15.3, "partly_crystallised": false, "density_g_cm3": 4.013, "optical_permittivity_zz": 4.324, "gap_ev": {"r2scan": 3.342, "hse06": 4.632, "dielectric_dependent_pbe0": 5.214, "dielectric_dependent_pbe0_with_vibrations": 4.97}, "cations": {"Ti": {"anions_around": 5.185, "median_bond_angstrom": 1.903}, "Zn": {"anions_around": 4.167, "median_bond_angstrom": 1.999}}, "largest_force_left_ev_angstrom": 0.148, "structure_from_learned_potential": {"lattice_angstrom": [[11.483, 0.0, 0.0], [0.0, 11.483, 0.0], [0.0, 0.0, 11.483]], "sites_fractional": [["O", 0.8962, 0.972, 0.5204], ["Ti", 0.4052, 0.7375, 0.0292], ["O", 0.025, 0.0147, 0.7333], ["O", 0.5638, 0.1297, 0.6691], ["Ti", 0.354, 0.5901, 0.2907], ["O", 0.6989, 0.8672, 0.1142], ["Ti", 0.7706, 0.7854, 0.2443], ["O", 0.4879, 0.5905, 0.994], ["O", 0.4375, 0.7284, 0.426], ["Ti", 0.6455, 0.485, 0.6694], ["O", 0.4744, 0.0981, 0.4649], ["O", 0.3644, 0.8662, 0.5921], ["O", 0.2794, 0.5238, 0.1767], ["O", 0.2277, 0.6935, 0.3578], ["O", 0.083, 0.8385, 0.1946], ["O", 0.2265, 0.1731, 0.9062], ["O", 0.1485, 0.8535, 0.5051], ["O", 0.9698, 0.5951, 0.5346], ["Ti", 0.8505, 0.6294, 0.4404], ["Ti", 0.9726, 0.5706, 0.9325], ["O", 0.9032, 0.7294, 0.3301], ["O", 0.7022, 0.2759, 0.8954], ["O", 0.8019, 0.8765, 0.6978], ["O", 0.0621, 0.5354, 0.8062], ["O", 0.6799, 0.3309, 0.6162], ["Ti", 0.6218, 0.4708, 0.3729], ["Zn", 0.2088, 0.1866, 0.2354], ["O", 0.5752, 0.6475, 0.7056], ["Ti", 0.4062, 0.0503, 0.3024], ["Ti", 0.1063, 0.2092, 0.9999], ["O", 0.3172, 0.9165, 0.3176], ["Zn", 0.0446, 0.934, 0.5913], ["O", 0.4288, 0.7438, 0.8532], ["Ti", 0.8011, 0.8001, 0.99], ["Zn", 0.2919, 0.4422, 0.026], ["O", 0.5648, 0.4526, 0.805], ["O", 0.4135, 0.7248, 0.1964], ["Ti", 0.7018, 0.0232, 0.1985], ["O", 0.4765, 0.8865, 0.0211], ["Zn", 0.5253, 0.8064, 0.2984], ["O", 0.2172, 0.7173, 0.7225], ["O", 0.9636, 0.2099, 0.9357], ["O", 0.2417, 0.9254, 0.8343], ["Zn", 0.2453, 0.8046, 0.1927], ["O", 0.8857, 0.9208, 0.9305], ["Zn", 0.1925, 0.0695, 0.7736], ["O", 0.3594, 0.1249, 0.171], ["Ti", 0.02, 0.9835, 0.1989], ["O", 0.3738, 0.5323, 0.6754], ["Ti", 0.477, 0.9955, 0.6154], ["Ti", 0.4641, 0.5711, 0.8287], ["O", 0.6607, 0.6989, 0.2989], ["O", 0.6531, 0.1354, 0.1126], ["O", 0.3191, 0.4906, 0.4186], ["O", 0.435, 0.3086, 0.5504], ["Zn", 0.0867, 0.2824, 0.4484], ["Ti", 0.8814, 0.0957, 0.4123], ["O", 0.7488, 0.9157, 0.3561], ["O", 0.2138, 0.2957, 0.5517], ["O", 0.2743, 0.1353, 0.3842], ["O", 0.6742, 0.7697, 0.8959], ["O", 0.9384, 0.226, 0.4862], ["Ti", 0.6282, 0.1448, 0.8201], ["Zn", 0.8333, 0.2392, 0.6192], ["O", 0.9148, 0.3475, 0.7247], ["O", 0.5027, 0.5158, 0.2751], ["O", 0.107, 0.1012, 0.1195], ["Zn", 0.9523, 0.5022, 0.6722], ["O", 0.5812, 0.5213, 0.5157], ["O", 0.7563, 0.7322, 0.524], ["Ti", 0.3295, 0.1843, 0.5256], ["Ti", 0.0578, 0.4302, 0.1966], ["Ti", 0.6035, 0.2193, 0.5196], ["O", 0.4315, 0.3409, 0.0484], ["O", 0.0493, 0.5436, 0.3061], ["O", 0.8733, 0.9619, 0.1692], ["O", 0.0202, 0.0535, 0.3408], ["O", 0.0427, 0.569, 0.0741], ["O", 0.314, 0.0858, 0.6452], ["Ti", 0.2865, 0.8197, 0.4477], ["Zn", 0.7645, 0.2958, 0.2353], ["Ti", 0.5596, 0.8874, 0.892], ["Zn", 0.3728, 0.1808, 0.0066], ["O", 0.5464, 0.978, 0.2655], ["O", 0.6734, 0.0002, 0.8732], ["O", 0.5038, 0.156, 0.9078], ["Zn", 0.594, 0.2741, 0.0315], ["O", 0.8095, 0.1398, 0.7597], ["O", 0.7798, 0.5025, 0.3744], ["O", 0.7937, 0.1412, 0.2839], ["O", 0.7845, 0.5521, 0.6938], ["O", 0.1704, 0.5065, 0.5982], ["O", 0.8681, 0.449, 0.9454], ["O", 0.6236, 0.3113, 0.3802], ["Ti", 0.2145, 0.5672, 0.7434], ["Ti", 0.8709, 0.9902, 0.7873], ["Ti", 0.7512, 0.891, 0.5218], ["Zn", 0.7493, 0.7148, 0.7427], ["O", 0.832, 0.6829, 0.1132], ["O", 0.7267, 0.1256, 0.5039], ["O", 0.2571, 0.7529, 0.0309], ["O", 0.1462, 0.3491, 0.0606], ["O", 0.886, 0.6931, 0.889], ["O", 0.9082, 0.3856, 0.185], ["O", 0.6745, 0.4046, 0.139], ["Ti", 0.8576, 0.3032, 0.8649], ["Ti", 0.321, 0.4317, 0.5576], ["O", 0.4721, 0.9411, 0.7669], ["O", 0.3039, 0.521, 0.8759], ["Ti", 0.3265, 0.8339, 0.7567], ["Zn", 0.1236, 0.59, 0.4519], ["Zn", 0.5193, 0.4752, 0.1116], ["Zn", 0.8055, 0.5068, 0.1086], ["Zn", 0.0182, 0.6828, 0.2035], ["Zn", 0.5233, 0.6937, 0.5572], ["O", 0.1206, 0.3151, 0.2916], ["O", 0.5955, 0.9061, 0.5579]]}, "structure_after_r2scan": {"lattice_angstrom": [[11.565, -0.298, 0.086], [-0.298, 11.551, -0.186], [0.086, -0.186, 11.228]], "sites_fractional": [["O", 0.8759, 0.9852, 0.5366], ["Ti", 0.4165, 0.7286, 0.0285], ["O", 0.042, 0.0395, 0.6851], ["O", 0.5694, 0.1285, 0.6629], ["Ti", 0.3463, 0.5872, 0.2981], ["O", 0.7192, 0.8955, 0.1094], ["Ti", 0.7904, 0.7808, 0.2168], ["O", 0.4878, 0.5825, 0.9918], ["O", 0.4226, 0.7109, 0.4309], ["Ti", 0.6485, 0.4824, 0.6685], ["O", 0.4712, 0.1047, 0.4595], ["O", 0.3605, 0.8614, 0.5983], ["O", 0.2683, 0.5186, 0.182], ["O", 0.2113, 0.6785, 0.3671], ["O", 0.1214, 0.849, 0.2166], ["O", 0.2131, 0.1702, 0.9038], ["O", 0.145, 0.8523, 0.5061], ["O", 0.9636, 0.6004, 0.5491], ["Ti", 0.8663, 0.6286, 0.4284], ["Ti", 0.9618, 0.6039, 0.9784], ["O", 0.9172, 0.7365, 0.3217], ["O", 0.707, 0.2749, 0.9015], ["O", 0.7742, 0.876, 0.6841], ["O", 0.0508, 0.5574, 0.839], ["O", 0.6879, 0.3329, 0.6093], ["Ti", 0.6199, 0.4635, 0.3564], ["Zn", 0.2163, 0.1923, 0.2358], ["O", 0.5744, 0.6389, 0.7037], ["Ti", 0.4047, 0.0507, 0.303], ["Ti", 0.0937, 0.2055, 0.0011], ["O", 0.3254, 0.9105, 0.3298], ["Zn", 0.0487, 0.9735, 0.5208], ["O", 0.4397, 0.7368, 0.8518], ["Ti", 0.8433, 0.8539, 0.9711], ["Zn", 0.2846, 0.4345, 0.0291], ["O", 0.5546, 0.444, 0.7959], ["O", 0.4086, 0.7194, 0.2016], ["Ti", 0.6838, 0.0173, 0.2082], ["O", 0.4938, 0.8745, 0.03], ["Zn", 0.5243, 0.7983, 0.3151], ["O", 0.2207, 0.713, 0.7333], ["O", 0.9545, 0.2211, 0.9378], ["O", 0.2578, 0.9335, 0.8398], ["Zn", 0.2758, 0.8289, 0.1756], ["O", 0.8976, 0.9667, 0.8799], ["Zn", 0.1907, 0.0589, 0.7635], ["O", 0.3549, 0.1116, 0.1656], ["Ti", 0.0355, 0.9711, 0.2028], ["O", 0.3722, 0.5402, 0.6688], ["Ti", 0.4803, 0.99, 0.6142], ["Ti", 0.4617, 0.5645, 0.8229], ["O", 0.6626, 0.7219, 0.2744], ["O", 0.6358, 0.1478, 0.1429], ["O", 0.3038, 0.4828, 0.4271], ["O", 0.4285, 0.3126, 0.5544], ["Zn", 0.082, 0.2745, 0.4543], ["Ti", 0.8618, 0.0901, 0.4005], ["O", 0.7685, 0.9313, 0.3443], ["O", 0.2082, 0.2814, 0.5596], ["O", 0.2714, 0.1287, 0.3833], ["O", 0.7016, 0.7855, 0.8975], ["O", 0.9281, 0.2237, 0.479], ["Ti", 0.6294, 0.1449, 0.8212], ["Zn", 0.8393, 0.2575, 0.6198], ["O", 0.9109, 0.3632, 0.7379], ["O", 0.493, 0.5153, 0.2798], ["O", 0.1028, 0.0999, 0.1255], ["Zn", 0.9454, 0.5254, 0.6992], ["O", 0.5903, 0.5127, 0.5094], ["O", 0.7617, 0.7229, 0.5045], ["Ti", 0.3294, 0.1811, 0.53], ["Ti", 0.0468, 0.4238, 0.2087], ["Ti", 0.6016, 0.2203, 0.5124], ["O", 0.4167, 0.3351, 0.0549], ["O", 0.0256, 0.5277, 0.3341], ["O", 0.9231, 0.8951, 0.1207], ["O", 0.0131, 0.03, 0.3566], ["O", 0.048, 0.5781, 0.1064], ["O", 0.3265, 0.0802, 0.6468], ["Ti", 0.2788, 0.812, 0.4547], ["Zn", 0.7506, 0.2724, 0.2211], ["Ti", 0.5789, 0.8832, 0.896], ["Zn", 0.3593, 0.1753, 0.9967], ["O", 0.5402, 0.9667, 0.2749], ["O", 0.6667, 0.0164, 0.8974], ["O", 0.4991, 0.1653, 0.9039], ["Zn", 0.5786, 0.2656, 0.0387], ["O", 0.8011, 0.1345, 0.7324], ["O", 0.7741, 0.5184, 0.3439], ["O", 0.8233, 0.1242, 0.2492], ["O", 0.7802, 0.5604, 0.7145], ["O", 0.1575, 0.4907, 0.6223], ["O", 0.8635, 0.4699, 0.9649], ["O", 0.6211, 0.3065, 0.3703], ["Ti", 0.1975, 0.5661, 0.7659], ["Ti", 0.883, 0.0065, 0.7229], ["Ti", 0.7429, 0.8785, 0.5147], ["Zn", 0.7316, 0.7199, 0.7357], ["O", 0.8306, 0.6661, 0.103], ["O", 0.7142, 0.1309, 0.4703], ["O", 0.2703, 0.7537, 0.0207], ["O", 0.1351, 0.3464, 0.0634], ["O", 0.9359, 0.7439, 0.9127], ["O", 0.9012, 0.371, 0.1866], ["O", 0.6597, 0.4015, 0.1517], ["Ti", 0.8585, 0.3279, 0.8847], ["Ti", 0.3095, 0.4237, 0.5664], ["O", 0.492, 0.9318, 0.763], ["O", 0.2993, 0.5091, 0.875], ["Ti", 0.3329, 0.8305, 0.7662], ["Zn", 0.1184, 0.5712, 0.4759], ["Zn", 0.5125, 0.4717, 0.1108], ["Zn", 0.7972, 0.5037, 0.1428], ["Zn", 0.0683, 0.6855, 0.2491], ["Zn", 0.49, 0.6478, 0.5595], ["O", 0.1189, 0.3111, 0.2946], ["O", 0.588, 0.9053, 0.529]]}, "notes_on_the_results": {"known_limit": "Against 12 measured cases on GaN and SiC, ten of this method's conduction edges were within about 0.8 eV, as often high as low. MgO's was about 3 eV too low, and that of an oxide of Al and Ti 1.5 eV too high. So a change in the barrier for electrons between insulators was no better than predicting none. "}, "run_times": ["r²SCAN and HSE06 on the channel's crystal in our DFT code (4 atoms): 11 s on 16 vCPUs (Intel Xeon).", "melt, quench and vibrations of the glass with PET-MAD, 6 runs (117 atoms): 964 to 1,126 s each on 4 vCPUs (Intel Xeon).", "r²SCAN relaxation of the glass in our DFT code, 6 runs (117 atoms): 205 to 996 s each on 16 vCPUs (AMD EPYC, Intel Xeon).", "levels of the glass in our DFT code, once with HSE06 and twice with dielectric-dependent PBE0, 6 runs (117 atoms): 366 to 647 s each on 16 vCPUs (AMD EPYC, Intel Xeon).", "melt and quench of the insulator on the channel with PET-MAD, 10 runs (294 atoms): 1,125 to 1,702 s each on 16 vCPUs (AMD EPYC).", "r²SCAN relaxation of the stack in our DFT code, 10 runs (384 atoms): 372 to 814 s each on 16 vCPUs (AMD EPYC, Intel Xeon)."]}